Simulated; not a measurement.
{"material": "amorphous Nb₀.₇Ta₀.₃O₂.₅ on monolayer WS₂", "family": "amorphous insulators on monolayer channels", "design": {"channel": "WS2", "host": "Nb", "guest": "Ta", "share": 0.3, "nitrogen": 0}, "what": "one periodic stack of amorphous Nb₀.₇Ta₀.₃O₂.₅ and monolayer WS₂, with two interfaces", "formula": "Nb21Ta9W12H8O79S24", "method": "A stack is periodic, with one perfect trigonal prismatic sheet of 12 formula units between the two faces of a film of the insulator. The film was melted and quenched alone by the learned potential PET-MAD, with every mass set to 25 u, and four hydrogens on each face, which extra anions balance (two H₂O in an oxide). Restraints kept it within 21 Å, the anions apart, and each hydrogen on an anion near its face. That potential, with D3's dispersion, laid the sheet on the film and set the stack's height. Then r²SCAN+rVV10 relaxed its atoms for up to about eight steps at Γ, and r²SCAN at one other k-point lined up the sheet and the film's middle by the potentials at their atoms. The insulator's edges are medians over 6 cells of the glass alone, which PET-MAD quenched and r²SCAN relaxed. They are from PBE0 with 1/ε∞ of exact exchange, in one snapshot of PET-MAD's zero-point and 300 K vibrations. The sheet is cut from the 2H crystal, as r²SCAN+rVV10 relaxes that. Its edges are the free sheet's in HSE06, each moved as spin–orbit coupling moves r²SCAN's. The code is our DFT code, but for the crystal, the spin–orbit shifts and the glass's ε∞, which are VASP's.", "check_against_measurements": {"summary": "This method failed its check, against 20 barriers for holes by photoemission on MoS₂ and WS₂ of one or more layers. A change of insulator was 1.31 eV off (root mean square), where 0.5 was allowed and predicting no change gives 1.28. The values were 1.0 eV off, and the worst, one each of TiO₂ and ZnO, 2.5 eV. Three changes of channel on silica were 0.95 eV off, against 0.57. Six conduction edges by internal photoemission were from 0.4 eV too low to 1.4 eV too high. These figures are from before hydrogen was tethered to the anions in the melt. The channel's gap, which the barrier for electrons subtracts, is unchecked, as are the density, the permittivity and the bonds.", "properties": {}}, "caveats": ["The barriers rest on the dipoles of the film's faces, which the potential and the assumed amount of hydrogen set, and the standard errors leave that out. The potential feels no long-range field, and nothing keeps a film unpolarised. So a stack's barriers are for the film's middle, between faces whose own can differ by 2 eV. An insulator that is grown on a sheet may meet it quite differently, and its screening of the sheet's gap isn't included.", "A stack has a gap if r²SCAN gives it over 0.3 eV at its one k-point. The others are averaged in, and the mean is unsound if they are the majority.", "By our own rule, a cell is partly crystallised if its cations' strongest Bragg peak is over half a perfect crystal's. Glassy ones have 0.15 to 0.4 of it, and some lie between.", "The hybrid's gaps of these glasses can miss those of real films by about 2 eV either way. Silica's is 9.9 eV against a measured 8.9 (Afanas'ev and Stesmans, 2000).", "The quick quench leaves defects in some films, such as molecules of water, or silicon with under four anions."], "this_stack": {"electron_barrier_ev": -0.194, "hole_barrier_ev": 3.351, "r2scan_gap_at_one_k_point_ev": 1.186}, "mean_of_all_stacks": {"electron_barrier_ev": 0.046, "hole_barrier_ev": 3.114, "percent_with_a_gap": 100.0}, "partly_crystallised": false, "strongest_bragg_peak_of_the_cations": 0.262, "closest_pair_across_without_hydrogen": {"atoms": "S–O", "angstrom": 2.9}, "hydrogens_on_no_anion": 0, "oxygens_with_two_or_more_hydrogens": 2, "quench_ps": 15.0, "structure_from_learned_potential": {"lattice_angstrom": [[10.97, 0.0, 0.0], [-5.485, 9.5, 0.0], [0.0, 0.0, 24.185]], "sites_fractional": [["W", 0.1355, 0.6425, 0.0556], ["S", 0.8039, 0.3098, 0.9907], ["S", 0.8019, 0.3091, 0.1196], ["W", 0.3017, 0.9752, 0.0549], ["S", 0.9695, 0.6419, 0.9905], ["S", 0.9685, 0.6429, 0.12], ["W", 0.1358, 0.1422, 0.0549], ["S", 0.8021, 0.8091, 0.9902], ["S", 0.8029, 0.8096, 0.1197], ["W", 0.3025, 0.4758, 0.0552], ["S", 0.9692, 0.1429, 0.9907], ["S", 0.9694, 0.1423, 0.1197], ["W", 0.4678, 0.8074, 0.0557], ["S", 0.1354, 0.4756, 0.9912], ["S", 0.1361, 0.4757, 0.1201], ["W", 0.4694, 0.3089, 0.0547], ["S", 0.1359, 0.9762, 0.99], ["S", 0.1351, 0.9756, 0.1191], ["W", 0.6362, 0.6423, 0.0552], ["S", 0.3025, 0.3095, 0.9903], ["S", 0.303, 0.3089, 0.1194], ["W", 0.803, 0.9753, 0.0551], ["S", 0.4689, 0.642, 0.9906], ["S", 0.4692, 0.6418, 0.12], ["W", 0.6361, 0.1431, 0.0545], ["S", 0.3025, 0.8085, 0.9908], ["S", 0.3025, 0.8103, 0.1201], ["W", 0.8028, 0.4761, 0.0551], ["S", 0.4684, 0.1414, 0.9903], ["S", 0.4699, 0.1423, 0.1182], ["W", 0.9687, 0.8088, 0.0548], ["S", 0.6362, 0.4757, 0.9906], ["S", 0.6355, 0.4749, 0.1196], ["W", 0.9692, 0.3091, 0.0555], ["S", 0.6341, 0.9732, 0.9916], ["S", 0.6357, 0.977, 0.1189], ["O", 0.2453, 0.2736, 0.2918], ["Nb", 0.2154, 0.3463, 0.4587], ["O", 0.7827, 0.9537, 0.3536], ["O", 0.3326, 0.5385, 0.4957], ["O", 0.9231, 0.973, 0.5595], ["O", 0.6005, 0.9206, 0.7895], ["O", 0.3754, 0.9772, 0.4707], ["O", 0.6651, 0.683, 0.7731], ["O", 0.0725, 0.2426, 0.514], ["O", 0.9173, 0.6249, 0.6557], ["O", 0.1842, 0.1761, 0.615], ["O", 0.586, 0.1673, 0.3532], ["O", 0.3806, 0.8706, 0.7241], ["O", 0.2925, 0.4952, 0.6563], ["O", 0.6945, 0.202, 0.7955], ["O", 0.9827, 0.2725, 0.8157], ["O", 0.9603, 0.7645, 0.4723], ["O", 0.7765, 0.5205, 0.269], ["Ta", 0.728, 0.8291, 0.2962], ["O", 0.3236, 0.2738, 0.5119], ["Nb", 0.7182, 0.929, 0.5501], ["O", 0.1632, 0.7505, 0.5398], ["Ta", 0.9575, 0.4178, 0.3874], ["Nb", 0.7691, 0.7026, 0.494], ["Nb", 0.3596, 0.9792, 0.645], ["O", 0.0999, 0.091, 0.7187], ["Nb", 0.6544, 0.3186, 0.3045], ["O", 0.8624, 0.21, 0.3983], ["Ta", 0.3014, 0.1773, 0.7627], ["Ta", 0.0821, 0.6659, 0.6162], ["O", 0.1258, 0.6033, 0.6832], ["Nb", 0.3503, 0.6784, 0.6914], ["Ta", 0.1822, 0.7259, 0.3501], ["O", 0.3897, 0.0777, 0.5795], ["Nb", 0.6091, 0.3285, 0.8185], ["O", 0.5663, 0.9713, 0.4161], ["O", 0.7639, 0.6953, 0.354], ["O", 0.7276, 0.0154, 0.6146], ["O", 0.1633, 0.1916, 0.4085], ["O", 0.7698, 0.869, 0.4625], ["Nb", 0.155, 0.8353, 0.4766], ["O", 0.0141, 0.7691, 0.7457], ["Ta", 0.9321, 0.5532, 0.7323], ["O", 0.0048, 0.2528, 0.6528], ["O", 0.4524, 0.129, 0.7801], ["O", 0.3181, 0.6118, 0.7613], ["O", 0.5403, 0.3953, 0.3368], ["O", 0.7831, 0.5557, 0.5399], ["Ta", 0.8193, 0.2098, 0.655], ["Nb", 0.7518, 0.0287, 0.4237], ["O", 0.8822, 0.82, 0.2654], ["O", 0.1221, 0.8691, 0.628], ["O", 0.3717, 0.8589, 0.3383], ["O", 0.6862, 0.7338, 0.5555], ["O", 0.1047, 0.4085, 0.4294], ["O", 0.6064, 0.2823, 0.5105], ["O", 0.5819, 0.2332, 0.2378], ["O", 0.3129, 0.7894, 0.6258], ["O", 0.8388, 0.3572, 0.3223], ["O", 0.5531, 0.0959, 0.67], ["Nb", 0.5469, 0.0324, 0.747], ["Ta", 0.2026, 0.3037, 0.6772], ["Nb", 0.5557, 0.5734, 0.3754], ["O", 0.1774, 0.009, 0.5067], ["O", 0.2718, 0.0224, 0.7034], ["O", 0.8561, 0.9721, 0.7946], ["O", 0.9606, 0.6085, 0.3731], ["O", 0.6407, 0.5679, 0.4457], ["O", 0.4341, 0.3306, 0.8071], ["Nb", 0.7096, 0.8392, 0.7406], ["O", 0.0448, 0.5386, 0.7881], ["O", 0.3286, 0.0876, 0.3296], ["O", 0.2331, 0.4882, 0.869], ["O", 0.2038, 0.3316, 0.7564], ["O", 0.9926, 0.5035, 0.5712], ["Nb", 0.0392, 0.903, 0.6943], ["O", 0.1845, 0.8811, 0.3946], ["Ta", 0.8108, 0.1135, 0.8112], ["O", 0.3734, 0.4279, 0.3982], ["O", 0.4132, 0.188, 0.4238], ["O", 0.5022, 0.6992, 0.4118], ["Nb", 0.8974, 0.6742, 0.3068], ["O", 0.0938, 0.7498, 0.2866], ["O", 0.1321, 0.535, 0.3435], ["Nb", 0.8124, 0.4065, 0.5322], ["O", 0.5468, 0.7708, 0.6883], ["O", 0.6568, 0.5358, 0.8559], ["Nb", 0.4145, 0.0227, 0.3878], ["O", 0.7581, 0.0903, 0.8865], ["O", 0.5487, 0.6646, 0.3073], ["O", 0.2347, 0.7086, 0.438], ["O", 0.8517, 0.8621, 0.6862], ["O", 0.8768, 0.4239, 0.458], ["O", 0.7547, 0.0851, 0.7208], ["O", 0.3178, 0.1189, 0.2208], ["Nb", 0.3095, 0.2428, 0.3526], ["O", 0.7663, 0.2687, 0.5895], ["Nb", 0.4168, 0.1677, 0.5038], ["O", 0.5176, 0.8343, 0.5252], ["O", 0.6226, 0.291, 0.8869], ["O", 0.7674, 0.4796, 0.7743], ["Nb", 0.1605, 0.4536, 0.8041], ["O", 0.6873, 0.918, 0.2404], ["Nb", 0.1053, 0.1098, 0.548], ["Nb", 0.4001, 0.7165, 0.4694], ["O", 0.3639, 0.2909, 0.6946], ["O", 0.1724, 0.0759, 0.8202], ["O", 0.8557, 0.3689, 0.6973], ["O", 0.7697, 0.083, 0.5011], ["H", 0.2914, 0.0587, 0.2534], ["H", 0.6608, 0.9493, 0.2076], ["H", 0.2874, 0.1856, 0.2314], ["H", 0.4764, 0.1881, 0.2278], ["H", 0.6607, 0.5975, 0.8244], ["H", 0.7132, 0.1423, 0.899], ["H", 0.0713, 0.0352, 0.8183], ["H", 0.5781, 0.5213, 0.8786]]}, "structure_after_r2scan": {"lattice_angstrom": [[10.97, 0.0, 0.0], [-5.485, 9.5, 0.0], [0.0, 0.0, 24.185]], "sites_fractional": [["W", 0.1075, 0.6002, 0.0557], ["S", 0.7768, 0.2696, 0.9913], ["S", 0.7745, 0.2671, 0.1205], ["W", 0.2748, 0.9336, 0.0552], ["S", 0.9411, 0.6007, 0.9908], ["S", 0.9414, 0.6009, 0.1208], ["W", 0.1084, 0.1006, 0.0557], ["S", 0.7747, 0.7671, 0.9907], ["S", 0.7748, 0.7675, 0.1208], ["W", 0.2746, 0.4341, 0.0553], ["S", 0.9423, 0.1008, 0.9908], ["S", 0.9417, 0.1003, 0.1208], ["W", 0.44, 0.7659, 0.0554], ["S", 0.1073, 0.4335, 0.9908], ["S", 0.1084, 0.434, 0.1207], ["W", 0.4413, 0.2672, 0.0553], ["S", 0.1077, 0.9338, 0.9906], ["S", 0.1086, 0.9338, 0.1204], ["W", 0.6078, 0.601, 0.056], ["S", 0.2745, 0.2672, 0.9904], ["S", 0.275, 0.2683, 0.12], ["W", 0.7755, 0.9339, 0.0555], ["S", 0.4415, 0.6003, 0.9905], ["S", 0.4406, 0.6003, 0.1207], ["W", 0.6086, 0.1013, 0.0547], ["S", 0.2738, 0.7662, 0.9904], ["S", 0.2742, 0.7672, 0.1204], ["W", 0.7747, 0.4346, 0.0559], ["S", 0.441, 0.1005, 0.9899], ["S", 0.4428, 0.1, 0.1191], ["W", 0.9414, 0.7673, 0.0557], ["S", 0.6081, 0.4351, 0.9912], ["S", 0.6073, 0.4337, 0.1208], ["W", 0.9419, 0.2672, 0.0559], ["S", 0.6072, 0.932, 0.9909], ["S", 0.6074, 0.9343, 0.1192], ["O", 0.2499, 0.2816, 0.2945], ["Nb", 0.2249, 0.3634, 0.4608], ["O", 0.7938, 0.9668, 0.3527], ["O", 0.3442, 0.5585, 0.4949], ["O", 0.933, 0.9855, 0.5561], ["O", 0.6082, 0.9333, 0.7875], ["O", 0.3862, 0.9903, 0.4706], ["O", 0.6849, 0.7019, 0.7724], ["O", 0.0864, 0.2631, 0.5182], ["O", 0.9267, 0.6389, 0.6523], ["O", 0.1854, 0.1746, 0.6192], ["O", 0.5995, 0.1873, 0.3592], ["O", 0.389, 0.8858, 0.7204], ["O", 0.3017, 0.5075, 0.6561], ["O", 0.7055, 0.2172, 0.7924], ["O", 0.9875, 0.2915, 0.8202], ["O", 0.9714, 0.7841, 0.4726], ["O", 0.7804, 0.5303, 0.2701], ["Ta", 0.7379, 0.8423, 0.2952], ["O", 0.3316, 0.2868, 0.5145], ["Nb", 0.7289, 0.9443, 0.5488], ["O", 0.1729, 0.7603, 0.5375], ["Ta", 0.9651, 0.4287, 0.3866], ["Nb", 0.7796, 0.7169, 0.4943], ["Nb", 0.3672, 0.9867, 0.6442], ["O", 0.1109, 0.1058, 0.7221], ["Nb", 0.6591, 0.3301, 0.3051], ["O", 0.8741, 0.2221, 0.3971], ["Ta", 0.3124, 0.1856, 0.7633], ["Ta", 0.0925, 0.677, 0.6142], ["O", 0.1353, 0.6179, 0.6819], ["Nb", 0.3599, 0.6905, 0.6904], ["Ta", 0.1913, 0.7392, 0.3496], ["O", 0.4032, 0.089, 0.5787], ["Nb", 0.6169, 0.3398, 0.8175], ["O", 0.5738, 0.9793, 0.4169], ["O", 0.7743, 0.7073, 0.354], ["O", 0.7386, 0.0289, 0.6136], ["O", 0.1692, 0.2061, 0.4119], ["O", 0.7783, 0.8824, 0.4613], ["Nb", 0.1656, 0.8513, 0.4758], ["O", 0.0239, 0.7875, 0.7424], ["Ta", 0.9383, 0.5689, 0.7298], ["O", 0.0125, 0.2631, 0.6504], ["O", 0.4633, 0.1408, 0.779], ["O", 0.3234, 0.6278, 0.7605], ["O", 0.5465, 0.4066, 0.3382], ["O", 0.7956, 0.5705, 0.5385], ["Ta", 0.8285, 0.2233, 0.6541], ["Nb", 0.7617, 0.0402, 0.4229], ["O", 0.8919, 0.8321, 0.2649], ["O", 0.138, 0.882, 0.6267], ["O", 0.381, 0.8742, 0.3386], ["O", 0.6956, 0.7478, 0.555], ["O", 0.1128, 0.4233, 0.431], ["O", 0.6156, 0.2981, 0.5095], ["O", 0.5768, 0.234, 0.2421], ["O", 0.3237, 0.7987, 0.623], ["O", 0.8444, 0.3688, 0.3221], ["O", 0.5637, 0.1091, 0.6688], ["Nb", 0.5593, 0.0461, 0.7451], ["Ta", 0.2083, 0.3167, 0.6796], ["Nb", 0.5642, 0.5849, 0.3755], ["O", 0.1891, 0.0233, 0.5084], ["O", 0.2821, 0.0376, 0.7013], ["O", 0.8645, 0.9898, 0.7937], ["O", 0.97, 0.6225, 0.3729], ["O", 0.65, 0.583, 0.4454], ["O", 0.4413, 0.342, 0.8067], ["Nb", 0.7238, 0.8561, 0.7395], ["O", 0.0503, 0.5612, 0.7874], ["O", 0.3432, 0.105, 0.3304], ["O", 0.2391, 0.5155, 0.8693], ["O", 0.1993, 0.3523, 0.7551], ["O", 0.0024, 0.513, 0.5694], ["Nb", 0.0527, 0.9225, 0.6919], ["O", 0.1923, 0.8949, 0.3943], ["Ta", 0.8187, 0.1298, 0.813], ["O", 0.3817, 0.4408, 0.3999], ["O", 0.416, 0.1984, 0.4254], ["O", 0.5107, 0.7124, 0.4111], ["Nb", 0.9054, 0.6863, 0.3061], ["O", 0.1037, 0.7657, 0.2867], ["O", 0.1403, 0.5476, 0.3435], ["Nb", 0.8221, 0.4186, 0.5313], ["O", 0.5572, 0.7839, 0.6887], ["O", 0.6721, 0.546, 0.8548], ["Nb", 0.4264, 0.038, 0.3881], ["O", 0.7539, 0.0935, 0.886], ["O", 0.5595, 0.6762, 0.3078], ["O", 0.2437, 0.7231, 0.437], ["O", 0.8664, 0.8845, 0.6838], ["O", 0.8835, 0.4352, 0.4565], ["O", 0.7649, 0.0993, 0.7199], ["O", 0.3184, 0.1279, 0.2208], ["Nb", 0.3154, 0.2537, 0.3554], ["O", 0.7734, 0.2808, 0.5884], ["Nb", 0.426, 0.1817, 0.5052], ["O", 0.5296, 0.8517, 0.5247], ["O", 0.6256, 0.294, 0.8847], ["O", 0.773, 0.4917, 0.77], ["Nb", 0.162, 0.4752, 0.8056], ["O", 0.6923, 0.9301, 0.2408], ["Nb", 0.117, 0.1252, 0.5497], ["Nb", 0.412, 0.7363, 0.4681], ["O", 0.3701, 0.3059, 0.6971], ["O", 0.1865, 0.0838, 0.8214], ["O", 0.8691, 0.3843, 0.6955], ["O", 0.7813, 0.0996, 0.4999], ["H", 0.2776, 0.0435, 0.2434], ["H", 0.6578, 0.9375, 0.2046], ["H", 0.2856, 0.1866, 0.2388], ["H", 0.4689, 0.1894, 0.2317], ["H", 0.6776, 0.6114, 0.8247], ["H", 0.7168, 0.1483, 0.9032], ["H", 0.0855, 0.0446, 0.8213], ["H", 0.6014, 0.5373, 0.8809]]}, "definitions": "The barrier for holes is the channel's valence edge less the insulator's, and that for electrons is the insulator's conduction edge less the channel's. By our own rule, the glass's valence edge passes over one filled level for every 20 anions, which in oxides usually puts it 0.2 to 0.7 eV under the highest, and with nitrogen can put it further. Its conduction edge passes over up to as many empty levels that are spread over fewer than ten atoms.", "run_times": ["r²SCAN and HSE06 on the channel in our DFT code, 2 runs (3 to 12 atoms): 22 to 28 s each on 16 vCPUs (AMD EPYC, Intel Xeon).", "melt, quench and vibrations of the glass with PET-MAD, 6 runs (105 atoms): 2,056 to 2,418 s each on 4 vCPUs (AMD EPYC).", "r²SCAN relaxation of the glass in our DFT code, 6 runs (105 atoms): 276 to 615 s each on 16 vCPUs (AMD EPYC, Intel Xeon).", "levels of the glass in our DFT code, once with HSE06 and twice with dielectric-dependent PBE0, 6 runs (105 atoms): 325 to 649 s each on 16 vCPUs (AMD EPYC, Intel Xeon).", "melt and quench of the film with PET-MAD, 16 runs (117 atoms): 843 to 2,628 s each on 4 vCPUs (AMD EPYC, Intel Xeon).", "relaxation of the sheet on the film with PET-MAD and D3, 16 runs (153 atoms): 377 to 620 s each on 4 vCPUs (AMD EPYC).", "r²SCAN+rVV10 relaxation of the stack in our DFT code, 16 runs (153 atoms): 57 to 118 s each on 16 vCPUs (AMD EPYC)."]}